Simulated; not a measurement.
{"formula": "ZrPdSi", "space_group": "Pnma", "property": "shifts of the vibrations at Γ with pressure", "method": {"name": "harmonic modes at Γ, from force constants by perturbation theory in r²SCAN, in cells with 2% less and more volume, with the shape and atoms relaxed", "program": "The DFT code, with our own scripts for the modes and their slopes", "known_error": "In our only test on a metal, Sb, the slope was nearly twice the measured one, while in 14 insulators without moments, half of 62 measured slopes, all under 10 cm⁻¹ per GPa, were met within 0.4."}, "notes": ["A Grüneisen parameter is −d ln ν/d ln V, and a slope is that times the frequency over the bulk modulus, both at zero pressure and 0 K.", "In our tests, two codes' Grüneisen parameters differed by up to 0.15 for lines above 170 cm⁻¹, and mostly by up to 0.4 for those from 90 to 150, and none under 90 was compared. For a line near 90 cm⁻¹ that pressure softens fast, they were −5.9 and −4.4.", "In our tests on 20 non-magnetic metals in r²SCAN, 1.5 times the k-points along each axis changed the highest line's Grüneisen parameter by 3% or less in 18, and by 10 and 14% in the other two.", "The k-points can move a metal's low modes far: in our tests a denser mesh raised one by half in one metal, and made a large imaginary one real in another."], "caution": "Some of these results are doubtful; see the notes after them.", "structure": {"cell": {"a": 6.637, "b": 3.898, "c": 7.614}, "sites": [["Zr", "4c", 0.026, 0.25, 0.1807], ["Pd", "4c", 0.1427, 0.25, 0.5616], ["Si", "4c", 0.2612, 0.25, 0.8774]], "relaxed_in": "r²SCAN", "starting_structure": "a calculated one from the Materials Project"}, "values": {"highest_mode_slope_cm-1_per_GPa": 3.7, "highest_mode_gruneisen_parameter": 1.76, "least_gruneisen_parameter_of_modes_from_50_cm-1": 1.48, "modes": [{"frequency_cm-1": 104, "symmetry": "Au", "allowed_in": "neither Raman nor infrared", "gruneisen_parameter": 2.4, "slope_cm-1_per_GPa": 1.5, "kinetic_energy_and_motion": "Pd 91%"}, {"frequency_cm-1": 113, "symmetry": "B1u", "allowed_in": "infrared", "gruneisen_parameter": 1.8, "slope_cm-1_per_GPa": 1.2, "kinetic_energy_and_motion": "Pd 89%"}, {"frequency_cm-1": 121, "symmetry": "B3u", "allowed_in": "infrared", "gruneisen_parameter": 2.1, "slope_cm-1_per_GPa": 1.5, "kinetic_energy_and_motion": "Pd 69%, Zr 27%"}, {"frequency_cm-1": 135, "symmetry": "Ag", "allowed_in": "Raman", "gruneisen_parameter": 1.8, "slope_cm-1_per_GPa": 1.4, "kinetic_energy_and_motion": "Pd 77%"}, {"frequency_cm-1": 140, "symmetry": "B1g", "allowed_in": "Raman", "gruneisen_parameter": 1.9, "slope_cm-1_per_GPa": 1.5, "kinetic_energy_and_motion": "Zr 50%, Pd 35%"}, {"frequency_cm-1": 144, "symmetry": "B2g", "allowed_in": "Raman", "gruneisen_parameter": 2.2, "slope_cm-1_per_GPa": 1.9, "kinetic_energy_and_motion": "Pd 85%"}, {"frequency_cm-1": 146, "symmetry": "B1g", "allowed_in": "Raman", "gruneisen_parameter": 2.1, "slope_cm-1_per_GPa": 1.8, "kinetic_energy_and_motion": "Pd 60%, Zr 40%"}, {"frequency_cm-1": 146, "symmetry": "Ag", "allowed_in": "Raman", "gruneisen_parameter": 1.8, "slope_cm-1_per_GPa": 1.6, "kinetic_energy_and_motion": "Pd 56%, Zr 37%"}, {"frequency_cm-1": 147, "symmetry": "B3g", "allowed_in": "Raman", "gruneisen_parameter": 2.2, "slope_cm-1_per_GPa": 1.9, "kinetic_energy_and_motion": "Pd 93%"}, {"frequency_cm-1": 157, "symmetry": "B2g", "allowed_in": "Raman", "gruneisen_parameter": 2.2, "slope_cm-1_per_GPa": 2.0, "kinetic_energy_and_motion": "Pd 96%"}, {"frequency_cm-1": 159, "symmetry": "Au", "allowed_in": "neither Raman nor infrared", "gruneisen_parameter": 2.0, "slope_cm-1_per_GPa": 1.9, "kinetic_energy_and_motion": "Zr 95%"}, {"frequency_cm-1": 159, "symmetry": "Ag", "allowed_in": "Raman", "gruneisen_parameter": 1.6, "slope_cm-1_per_GPa": 1.5, "kinetic_energy_and_motion": "Zr 68%, Pd 20%"}, {"frequency_cm-1": 161, "symmetry": "B2u", "allowed_in": "infrared", "gruneisen_parameter": 2.4, "slope_cm-1_per_GPa": 2.3, "kinetic_energy_and_motion": "Zr 50%, Pd 49%"}, {"frequency_cm-1": 168, "symmetry": "B3u", "allowed_in": "infrared", "gruneisen_parameter": 2.1, "slope_cm-1_per_GPa": 2.0, "kinetic_energy_and_motion": "Zr 59%, Pd 37%"}, {"frequency_cm-1": 174, "symmetry": "B1u", "allowed_in": "infrared", "gruneisen_parameter": 1.99, "slope_cm-1_per_GPa": 2.0, "kinetic_energy_and_motion": "Zr 56%, Pd 37%"}, {"frequency_cm-1": 175, "symmetry": "B3g", "allowed_in": "Raman", "gruneisen_parameter": 2.02, "slope_cm-1_per_GPa": 2.1, "kinetic_energy_and_motion": "Zr 99%"}, {"frequency_cm-1": 179, "symmetry": "B2g", "allowed_in": "Raman", "gruneisen_parameter": 1.78, "slope_cm-1_per_GPa": 1.9, "kinetic_energy_and_motion": "Zr 77%"}, {"frequency_cm-1": 180, "symmetry": "Ag", "allowed_in": "Raman", "gruneisen_parameter": 2.23, "slope_cm-1_per_GPa": 2.3, "kinetic_energy_and_motion": "Zr 59%, Pd 40%"}, {"frequency_cm-1": 180, "symmetry": "B3u", "allowed_in": "infrared", "gruneisen_parameter": 2.12, "slope_cm-1_per_GPa": 2.2, "kinetic_energy_and_motion": "Zr 57%, Pd 42%"}, {"frequency_cm-1": 206, "symmetry": "B2g", "allowed_in": "Raman", "gruneisen_parameter": 1.81, "slope_cm-1_per_GPa": 2.2, "kinetic_energy_and_motion": "Zr 96%"}, {"frequency_cm-1": 206, "symmetry": "B1u", "allowed_in": "infrared", "gruneisen_parameter": 1.92, "slope_cm-1_per_GPa": 2.3, "kinetic_energy_and_motion": "Zr 79%, Pd 19%"}, {"frequency_cm-1": 314, "symmetry": "B3u", "allowed_in": "infrared", "gruneisen_parameter": 1.91, "slope_cm-1_per_GPa": 3.5, "kinetic_energy_and_motion": "Si 93%; stretches Pd–Si"}, {"frequency_cm-1": 323, "symmetry": "B1u", "allowed_in": "infrared", "gruneisen_parameter": 1.9, "slope_cm-1_per_GPa": 3.6, "kinetic_energy_and_motion": "Si 87%; stretches Pd–Si"}, {"frequency_cm-1": 325, "symmetry": "B2g", "allowed_in": "Raman", "gruneisen_parameter": 1.48, "slope_cm-1_per_GPa": 2.8, "kinetic_energy_and_motion": "Si 97%"}, {"frequency_cm-1": 329, "symmetry": "Ag", "allowed_in": "Raman", "gruneisen_parameter": 1.88, "slope_cm-1_per_GPa": 3.6, "kinetic_energy_and_motion": "Si 86%; stretches Pd–Si"}, {"frequency_cm-1": 332, "symmetry": "B3u", "allowed_in": "infrared", "gruneisen_parameter": 1.65, "slope_cm-1_per_GPa": 3.2, "kinetic_energy_and_motion": "Si 85%"}, {"frequency_cm-1": 338, "symmetry": "Au", "allowed_in": "neither Raman nor infrared", "gruneisen_parameter": 1.72, "slope_cm-1_per_GPa": 3.4, "kinetic_energy_and_motion": "Si 94%; stretches Pd–Si"}, {"frequency_cm-1": 340, "symmetry": "Ag", "allowed_in": "Raman", "gruneisen_parameter": 1.78, "slope_cm-1_per_GPa": 3.5, "kinetic_energy_and_motion": "Si 84%; stretches Pd–Si"}, {"frequency_cm-1": 340, "symmetry": "B1u", "allowed_in": "infrared", "gruneisen_parameter": 1.57, "slope_cm-1_per_GPa": 3.1, "kinetic_energy_and_motion": "Si 89%; stretches Pd–Si"}, {"frequency_cm-1": 344, "symmetry": "B2g", "allowed_in": "Raman", "gruneisen_parameter": 1.9, "slope_cm-1_per_GPa": 3.8, "kinetic_energy_and_motion": "Si 89%; stretches Pd–Si"}, {"frequency_cm-1": 346, "symmetry": "B3g", "allowed_in": "Raman", "gruneisen_parameter": 1.69, "slope_cm-1_per_GPa": 3.4, "kinetic_energy_and_motion": "Si 94%; stretches Pd–Si"}, {"frequency_cm-1": 348, "symmetry": "B2u", "allowed_in": "infrared", "gruneisen_parameter": 1.78, "slope_cm-1_per_GPa": 3.6, "kinetic_energy_and_motion": "Si 87%; stretches Pd–Si"}, {"frequency_cm-1": 360, "symmetry": "B1g", "allowed_in": "Raman", "gruneisen_parameter": 1.76, "slope_cm-1_per_GPa": 3.7, "kinetic_energy_and_motion": "Si 85%; stretches Pd–Si"}], "bulk_modulus_GPa": 171, "percent_change_of_axes_for_1_percent_of_volume": {"a": 0.36, "b": 0.33, "c": 0.3}}, "ground_state": {"method": "r²SCAN", "program": "dft", "energy_above_hull_meV_per_atom": 0, "magnetic_order": "none"}, "notes_on_the_results": {"notes": ["If it's really a metal, free electrons largely hide the infrared lines.", "A separate calculation of its harmonic spectrum, by frozen waves, found no imaginary mode at its own wavevectors."]}, "run_times": {"this_property": ["r²SCAN relaxation in a fixed cell, 6 runs (12 atoms, 450 k-points): from 13 s (1 step) to 37 s (4 steps) on 16 vCPUs (Intel Xeon), summing to 2.2 min.", "r²SCAN DFPT Γ-point phonons with their ground state, 3 runs (12 atoms, 450 k-points): 21 to 23 min each on 16 vCPUs (Intel Xeon), summing to 67 min.", "Together these used 18 vCPU-hours."]}}